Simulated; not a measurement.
{"formula": "HfCu9In2", "space_group": "R-3m", "property": "relaxed structure and formation energy", "method": {"name": "r²SCAN", "program": "dft", "known_error": "On alloys and other crystals with few anions or none in our tests, it missed measured formation enthalpies by 0.05 eV per atom and volumes by 1.5% on average. Its competing phases and elements may have used any of our builds. Put on one zero, their energies agreed within 0.13 meV per atom in nine of ten, but about one magnetic run in fifty ended in another state."}, "notes": ["A learned potential took the relaxation's first steps, and DFT finished it. No distortion of lower symmetry was looked for, except any that an order of spins or orbitals brings, so the crystal may be unstable against one.", "The values with spin–orbit coupling rest on a further run, with no atom moved. All the others leave it out.", "The hull is built from a list of measured and predicted phases of these elements, in the same method. Most of those were relaxed by a learned potential and then loosely by DFT, which in a few left the potential's cell as it was.", "In our tests the cohesive energies of 22 transition metals missed by 0.4 eV per atom on average, and a compound carries its elements' errors in proportion.", "The states at the Fermi level are averaged over about 0.1 eV.", "A label such as Cu1 counts that element's sites, in the structure's order.", "The formation energy is relative to hcp Hf, fcc Cu and tetragonal In.", "Our list of phases has no other structure of this formula, so none was compared."], "structure": {"cell": {"a": 4.899, "c": 24.11}, "sites": [["Hf", "3a", 0, 0, 0], ["Cu", "3b", 0, 0, 0.5], ["Cu", "6c", 0, 0, 0.3337], ["Cu", "18h", 0.1654, 0.8346, 0.2506], ["In", "6c", 0, 0, 0.139]], "relaxed_in": "r²SCAN", "before_relaxation": {"source": "a calculated one from the Alexandria database", "space_group": "R-3m", "cell": {"a": 4.967, "c": 24.362}, "sites": [["Hf", "3a", 0, 0, 0], ["Cu", "3b", 0, 0, 0.5], ["Cu", "6c", 0, 0, 0.3336], ["Cu", "18h", 0.1654, 0.8346, 0.2507], ["In", "6c", 0, 0, 0.1388]]}}, "values": {"formation_energy_eV_per_atom": -0.058, "energy_above_hull_meV_per_atom": 38, "cohesive_energy_eV_per_atom": 3.91, "band_gap_eV": 0.0, "states_at_fermi_level_per_eV_per_atom": 0.5, "unenhanced_sommerfeld_coefficient_mJ_per_K2_per_mol_of_atoms": 1.18, "density_g_per_cm3": 9.74, "volume_Å3_per_atom": 13.92, "magnetic_order": "none", "formation_energy_with_spin_orbit_eV_per_atom": -0.058, "band_gap_with_spin_orbit_eV": 0.0, "states_at_fermi_level_with_spin_orbit_per_eV_per_atom": 0.5, "dimensions_of_bonding": 3, "is_polar": false, "nearest_neighbours_Å": {"Cu–Cu": 2.43, "Cu–In": 2.8, "Hf–Cu": 2.83}, "neighbours": {"Hf": "18 Cu (6 at 2.83 and 12 at 3.16 Å) and 2 In at 3.35 Å", "Cu1": "6 Cu at 2.48 Å and 6 In at 2.91 Å [icosahedron]", "Cu2": "9 Cu (3 at 2.44, 3 at 2.45 and 3 at 2.83 Å) and 3 Hf at 2.83 Å", "Cu3": "7 Cu at 2.43 to 2.48 Å, 3 In (2 at 2.80 and 1 at 3.04 Å) and 2 Hf at 3.16 Å [icosahedron]", "In": "12 Cu (6 at 2.80, 3 at 2.91 and 3 at 3.04 Å), 3 In at 3.13 Å and 1 Hf at 3.35 Å"}, "lowest_mixture_of_other_formulas": [{"formula": "HfCu8In3", "space_group": "R3m", "share_of_atoms": 0.667, "formation_energy_eV_per_atom": -0.11, "structure_is_from": "Alexandria"}, {"formula": "HfCu5", "space_group": "F-43m", "share_of_atoms": 0.167, "formation_energy_eV_per_atom": -0.133, "structure_is_by_analogy": true}, {"formula": "Cu", "share_of_atoms": 0.167}], "energy_above_that_mixture_meV_per_atom": 38}, "notes_on_the_results": {"notes": ["No lower state came from starting with parallel or opposed spins."]}, "run_times": {"relaxation_and_ground_state": ["The learned potential PET-MAD, first guess at the structure, which DFT may not use (12 atoms): 10 s on 4 vCPUs (AMD EPYC).", "r²SCAN single point, 7 runs (12 atoms): from 11 s (64 k-points, spin-polarised) to 40 s (196 k-points, spin-polarised, light settings) on 4 vCPUs (Intel Xeon), summing to 2.9 min.", "r²SCAN single point, 3 runs (24 atoms, spin-polarised, light settings): from 17 s (98 k-points) to 38 s (128 k-points) on 16 vCPUs (AMD EPYC), summing to 82 s.", "r²SCAN relaxation, 2 runs (12 atoms): 10 s (256 k-points, 6 steps) and 14 s (500 k-points, 5 steps) on 16 vCPUs.", "r²SCAN single point with band energies (12 atoms, 256 k-points, bands at 150 k-points): 11 s on 16 vCPUs (AMD EPYC).", "r²SCAN single point with density of states (12 atoms, 108 k-points, 864-point k-mesh for the density of states): 35 s on 4 vCPUs (Intel Xeon).", "r²SCAN+SOC single point with density of states (12 atoms, 108 k-points, 864-point k-mesh for the density of states): 27 s on 16 vCPUs (AMD EPYC).", "Together these used 53 vCPU-minutes."]}}